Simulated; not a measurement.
{"formula": "Hf4Fe3Cu", "space_group": "P4/mmm", "property": "magnetic moments under pressure", "method": {"name": "r²SCAN, from cells of slightly less and more volume with the shape and atoms relaxed, at 0 K", "program": "dft", "known_error": "In our tests of r²SCAN on three strongly magnetic metals, the net moment's fall with pressure was within 12% of the measured one in two of them, but three times too small in YFe₂, and in 29 crystals whose d ln m/d ln V was 1 or more, another meta-GGA found no magnetic order in half, and typically differed by a factor of two in the rest."}, "notes": ["The values leave out spin–orbit coupling.", "The remaining notes are on the crystal's structure and ground state.", "r²SCAN puts the magnetic metals Cr, Fe and Co too low in energy beside many of their compounds, so one that has been made can seem unstable, most of all where that element is among its competing phases.", "r²SCAN can give a metal moments that are too large, or that the real one lacks, and can choose the wrong order."], "caution": "The crystal's structure or ground state is in some doubt; see the notes after the results.", "structure": {"cell": {"a": 3.167, "c": 12.668}, "sites": [["Hf", "2g", 0, 0, 0.1223], ["Hf", "2g", 0, 0, 0.3668], ["Fe", "1c", 0.5, 0.5, 0], ["Fe", "2h", 0.5, 0.5, 0.2484], ["Cu", "1d", 0.5, 0.5, 0.5]], "relaxed_in": "r²SCAN", "starting_structure": "a calculated one from the Alexandria database"}, "values": {"log_moment_slope_with_log_volume": 3.15, "hydrostatic_bulk_modulus_GPa": 142}, "ground_state": {"method": "r²SCAN", "program": "dft", "energy_above_hull_meV_per_atom": 71, "magnetic_order": "ferrimagnetic", "kind_of_order_is_decided_in_this_method": false}, "notes_on_the_results": {"notes": ["With 2% less and more volume (steps of 0.02 in ln V), and the shape and atoms relaxed, in the same magnetic order, the pressure changes by +2.97 and −2.73 GPa, which is a bulk modulus of 142 GPa. Each 1% of volume changes a by 0.35% and c by 0.30%.", "The integral of the spin density's size, which is 0.66 μB per atom, changes by −6.41% when squeezed and by +6.20% when stretched, so d ln m/d ln V is 3.15. The net moment changes by −0.035 and +0.034 μB per formula unit.", "The remaining notes are on the crystal's structure and ground state.", "The magnetic order is undecided, since the lowest states are too close to rank with confidence."]}, "run_times": {"this_property": ["r²SCAN relaxation in a fixed cell, 5 runs (8 atoms, 676 k-points, spin-polarised): from 30 s (1 step) to 62 s (4 steps) on 16 vCPUs (Intel Xeon), summing to 3.7 min."]}}